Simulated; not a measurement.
{"formula": "SrAl2O4", "space_group": "P6_122", "property": "effective masses", "method": {"name": "r²SCAN without spin–orbit coupling or phonons, as the bare bands' conductivity masses, averaged over each edge's carriers at 300 K", "program": "The DFT code and BoltzTraP2 26.3.1", "known_error": "We have no test on bands as narrow as its holes', whose masses depend strongly on the functional, and whose real carriers often hop as small polarons, while in our tests the electrons' masses of 12 semiconductors were 8% off HSE06's."}, "notes": ["A carrier's mass is the harmonic mean over directions.", "The distance to the next band is the least at one k-point, among the states within 0.1 eV of the edge.", "The remaining notes are on the crystal's structure and ground state.", "The gap in r²SCAN is typically 20 to 30% too narrow, by our tests."], "caution": "The crystal's structure or ground state is in some doubt; see the notes after the results.", "values": {"electron_mass_mₑ": 0.45, "electron_masses_by_direction_mₑ": {"in the ab plane": 0.45, "along c": 0.44}, "electron_density_of_states_mass_mₑ": 0.45, "effective_density_of_conduction_states_at_300_K_per_cm3": 7.5e+18, "conduction_bottom_at": "Γ", "distance_to_the_next_conduction_band_eV": 0.09, "hole_mass_mₑ": 3.7, "hole_masses_by_direction_mₑ": {"in the ab plane": 5.1, "along c": 2.4}, "hole_density_of_states_mass_mₑ": 4.7, "effective_density_of_valence_states_at_300_K_per_cm3": 2.6e+20, "valence_top_at": "Γ", "distance_to_the_next_valence_band_eV": 0.0}, "structure": {"cell": {"a": 5.131, "c": 25.206}, "sites": [["Sr", "6b", -0.0018, -0.0036, 0.25], ["Al", "12c", 0.2931, 0.6427, 0.6487], ["O", "6a", 0.6616, 0, 0], ["O", "6b", 0.4201, 0.8402, 0.25], ["O", "12c", 0.0096, 0.3692, 0.1837]], "relaxed_in": "r²SCAN", "starting_structure": "a calculated one from the Alexandria database"}, "ground_state": {"method": "r²SCAN", "program": "dft", "energy_above_hull_meV_per_atom": 11, "magnetic_order": "none"}, "notes_on_the_results": {"notes": ["The remaining notes are on the crystal's structure and ground state.", "The crystal lies 11 meV per atom above another structure of this formula, a measured one (COD 2002284) in space group P2_1."]}, "run_times": {"this_property": ["r²SCAN single point with band energies, 6 runs (42 atoms, 25 k-points): from 20 s (bands at 20 k-points) to 3.0 min (bands at 320 k-points) on 16 vCPUs (AMD EPYC), summing to 7.2 min.", "BoltzTraP2, band interpolation and Boltzmann transport (42 atoms, 11 bands, 287 irreducible k-points): 11 s on 4 vCPUs (Intel Xeon).", "Together these used 1.9 vCPU-hours."]}}